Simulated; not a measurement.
{"formula": "Cs2NaTlCl4", "space_group": "P2/m", "property": "electric field gradients and quadrupole couplings", "method": {"name": "r²SCAN+rVV10", "program": "dft", "known_error": "In our tests on 74 crystals, 83 quadrupole couplings of various elements lay typically 10% from the measured ones, and within 25% four times in five, though small ones can be far off."}, "notes": ["The gradients are for atoms at rest. Vzz is the tensor's principal value of largest size. A coupling is the size of eQVzz/h, for the isotope's tabulated quadrupole moment Q (Stone, IAEA, INDC(NDS)-0833, 2021). A site's number counts its element's sites in the structure's order.", "Spin–orbit coupling is left out, which can move the gradients at and beside Tl. In our tests it moved some heavy elements' by next to nothing, and Bi's in Bi₂Se₃ by over half.", "We haven't compared a gradient at Tl with measurement, so the known error doesn't cover it.", "The remaining notes are on the crystal's structure and ground state.", "Without spin–orbit coupling, the gap in r²SCAN+rVV10 of a halide of Tl or Pb is typically about 10% too narrow.", "With spin–orbit coupling a gap in r²SCAN+rVV10 is usually too narrow, so it needn't be nearer the real one than the gap without."], "values": {"sites": {"Cs1": {"Vzz_1e21_V_per_m2": -9.39, "asymmetry": 0.3, "isotope": "133Cs", "quadrupole_coupling_size_MHz": 0.779, "highest_NQR_line_MHz": 0.165}, "Cs2": {"Vzz_1e21_V_per_m2": -6.46, "asymmetry": 0.25, "isotope": "133Cs", "quadrupole_coupling_size_MHz": 0.536, "highest_NQR_line_MHz": 0.114}, "Na": {"Vzz_1e21_V_per_m2": 0.36, "asymmetry": 0.35, "isotope": "23Na", "quadrupole_coupling_size_MHz": 0.915, "highest_NQR_line_MHz": 0.467}, "Tl": {"Vzz_1e21_V_per_m2": 5.41, "asymmetry": 0.78}, "Cl1": {"Vzz_1e21_V_per_m2": -0.91, "asymmetry": 0.62, "Vzz_axis": "at 73° to its shortest bond (to Na)", "isotope": "35Cl", "quadrupole_coupling_size_MHz": 1.81, "highest_NQR_line_MHz": 0.959}, "Cl2": {"Vzz_1e21_V_per_m2": 1.02, "asymmetry": 0.14, "Vzz_axis": "at 21° to its shortest bond (to Na)", "isotope": "35Cl", "quadrupole_coupling_size_MHz": 2.01, "highest_NQR_line_MHz": 1.01}}}, "structure": {"cell": {"a": 7.909, "b": 4.515, "c": 7.955, "beta": 108.7}, "sites": [["Cs", "1a", 0, 0, 0], ["Cs", "1e", 0.5, 0.5, 0], ["Na", "1f", 0, 0.5, 0.5], ["Tl", "1g", 0.5, 0, 0.5], ["Cl", "2m", 0.2204, 0, 0.7074], ["Cl", "2n", 0.24, 0.5, 0.2879]], "relaxed_in": "r²SCAN+rVV10", "starting_structure": "a calculated one from the Alexandria database"}, "ground_state": {"method": "r²SCAN+rVV10", "program": "dft", "energy_above_hull_meV_per_atom": 74, "magnetic_order": "none"}, "notes_on_the_results": {"notes": ["By Löwdin's projections, Cl1's p orbital along the axis of Vzz holds 1.84 electrons, and the two across it 1.86 each on average; Cl2's p orbital along the axis of Vzz holds 1.85 electrons, and the two across it 1.82 each on average. These counts move charge from anions to cations, so they compare only between sites with like neighbours, and to about 0.03 electron. In our tests an imbalance of under 0.2 electron followed the gradient poorly."]}, "run_times": {"this_property": ["r²SCAN+rVV10 single point with electric field gradients (8 atoms, 128 k-points): 24 s on 4 vCPUs (Intel Xeon).", "r²SCAN+rVV10 single point (8 atoms, 128 k-points): 40 s on 4 vCPUs (Intel Xeon).", "Together these used 4.3 vCPU-minutes."]}}